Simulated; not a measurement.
{"formula": "NaLi2AcBi2", "space_group": "P-3m1", "property": "lattice thermal conductivity", "of": {"temperature_K": 300}, "method": {"name": "the phonons' Boltzmann equation with three-phonon, four-phonon and isotope scattering, and wave-like tunnelling between branches, on forces from r²SCAN+rVV10", "program": "The DFT code, phono3py 4.13 and FourPhonon 1.3, with our own scripts for the force constants", "known_error": "In our test of r²SCAN near 300 K on 44 crystals that are bonded in three dimensions, it lay typically 13% above single crystals' measured values and 50% above polycrystals', and one in ten was off by a factor of 2."}, "notes": ["The crystal is taken as perfectly ordered, and any mixing of its elements on one kind of site, as in a solid solution, would usually lower the conductivity, and greatly if their masses differ widely.", "The conductivity is a mean over directions, for the perfect lattice as it is at 0 K, whether or not that survives to this temperature.", "The force constants were fitted to the forces in 124 randomly displaced supercells, with Born charges found by perturbation theory with r²SCAN.", "The strongest bonds set the cubic forces' share, which says little of a loosely held atom.", "The carriers' medians are weighted by the heat that each mode carries, and that of the free path needn't be the product of the other two. These medians follow whichever modes still carry the heat, so more scattering can raise them.", "Branches are counted from the lowest at each wavevector.", "The phonons' mesh has 2,025 wavevectors, and a listed mode's share of the heat is that of all its equivalent wavevectors together. The modes nearest Γ also stand for the longer waves that the mesh misses, so their shares, and those of the lowest frequencies, depend on the mesh.", "Tunnelling between branches is in the conductivity, and is left out of the shares of the heat and of the medians.", "The grains' walls are taken to scatter every phonon. The values by axis within one grain include tunnelling.", "Ac is taken as one isotope, and the defects that radioactive decay leaves in a real crystal, which lower its conductivity, are left out.", "Wavevectors q are in the reciprocal axes of the conventional cell.", "The vibrations are calculated without spin–orbit coupling, which can shift them with such heavy atoms.", "The remaining notes are on the crystal's structure and ground state.", "Without spin–orbit coupling, the gap in r²SCAN+rVV10 of a compound of Pb, Bi or Po can be far wider than the real one, as it is in PbTe and Bi₂Te₃.", "With spin–orbit coupling a gap in r²SCAN+rVV10 is usually too narrow, so it needn't be nearer the real one than the gap without."], "caution": "Some of these results are doubtful; see the notes after them.", "values": {"conductivity_W_per_m_K": 4.2, "conductivity_by_axis_W_per_m_K": {"a": 4.7, "b": 4.7, "c": 3.3}, "isotopically_pure_conductivity_W_per_m_K": 4.2, "conductivity_in_100_nm_grains_W_per_m_K": 2.6, "conductivity_by_axis_within_one_100_nm_grain_W_per_m_K": {"a": 3.0, "b": 3.0, "c": 1.8}, "frequency_below_which_heat_is_carried_in_100_nm_grains_cm-1": {"50%": 43, "90%": 74}, "percent_of_heat_by_the_lowest_three_branches_in_100_nm_grains": 80, "lattice_thermal_diffusivity_mm2_per_s": 2.9, "isochoric_heat_capacity_MJ_per_m3_K": 1.44, "heat_carriers": {"median_free_path_nm": 69, "median_speed_km_per_s": 1.6, "median_lifetime_ps": 40, "percent_of_heat_capacity_that_carries_half_the_heat": 1.9}, "frequency_below_which_heat_is_carried_cm-1": {"50%": 37, "90%": 66}, "percent_of_heat_by_frequency_cm-1": {"0 to 20": 11, "20 to 30": 21, "30 to 40": 26, "40 to 50": 20, "50 to 60": 10, "60 to 70": 5, "70 to 80": 4, "over 80": 4}, "percent_of_heat_by_branch": {"1": 34, "2": 29, "3": 24, "4": 3, "5": 3, "6": 2, "7 to 18": 4}, "modes_that_carry_the_most_heat": [{"branch": 3, "at": "q = (1/15, 0, 0)", "equivalent_wavevectors": 6, "frequency_cm-1": 18, "speed_km_per_s": 3.4, "lifetime_ps": 57, "percent_of_heat": 2.1}, {"branch": 3, "at": "q = (0, 0, 1/9)", "equivalent_wavevectors": 2, "frequency_cm-1": 14, "speed_km_per_s": 3.0, "lifetime_ps": 220, "percent_of_heat": 2.1}, {"branch": 3, "at": "q = (1/15, 1/15, 1/9)", "equivalent_wavevectors": 12, "frequency_cm-1": 33, "speed_km_per_s": 2.9, "lifetime_ps": 41, "percent_of_heat": 1.6}, {"branch": 3, "at": "q = (1/15, 1/15, 0)", "equivalent_wavevectors": 6, "frequency_cm-1": 29, "speed_km_per_s": 3.0, "lifetime_ps": 74, "percent_of_heat": 1.6}, {"branch": 3, "at": "q = (1/15, 0, 1/9)", "equivalent_wavevectors": 6, "frequency_cm-1": 21, "speed_km_per_s": 2.9, "lifetime_ps": 57, "percent_of_heat": 1.4}, {"branch": 2, "at": "q = (0, 1/15, 1/9)", "equivalent_wavevectors": 6, "frequency_cm-1": 13, "speed_km_per_s": 1.9, "lifetime_ps": 130, "percent_of_heat": 1.2}, {"branch": 1, "at": "q = (1/15, 1/15, 2/9)", "equivalent_wavevectors": 12, "frequency_cm-1": 23, "speed_km_per_s": 1.8, "lifetime_ps": 90, "percent_of_heat": 1.2}, {"branch": 3, "at": "q = (0, 1/15, 1/9)", "equivalent_wavevectors": 6, "frequency_cm-1": 25, "speed_km_per_s": 3.3, "lifetime_ps": 39, "percent_of_heat": 1.2}], "heat_capacity_weighted_anharmonic_linewidth_percent_of_frequency": 1.5, "cubic_forces_at_classical_thermal_displacements_percent_of_harmonic": 20, "four_phonon_percent_of_heat_carrying_phonons_scattering": 15, "tunnelling_percent_of_conductivity": 2}, "structure": {"cell": {"a": 4.863, "c": 7.909}, "sites": [["Na", "1a", 0, 0, 0], ["Li", "2d", "1/3", "2/3", 0.1479], ["Ac", "1b", 0, 0, 0.5], ["Bi", "2d", "1/3", "2/3", 0.7576]], "relaxed_in": "r²SCAN+rVV10", "starting_structure": "a calculated one from the Alexandria database"}, "ground_state": {"method": "r²SCAN+rVV10", "program": "dft", "energy_above_hull_meV_per_atom": 0, "magnetic_order": "none"}, "notes_on_the_results": {"notes": ["The conductivity would be 20% higher without four-phonon scattering, and 1% higher in the relaxation-time approximation.", "Our own correction for the longest sound waves, which phono3py's mesh samples poorly, gives 6% of the conductivity.", "By the fitted force constants, the lowest optical mode at Γ is 65 cm⁻¹, moving the atoms mostly perpendicular to c, with 99% of its kinetic energy on Bi; and the lowest mode of the waves that double the cell, at A, is 33 cm⁻¹, moving the atoms mostly perpendicular to c, with 51% of its kinetic energy on Ac and 48% on Bi. Under 40 cm⁻¹ the fit can be off by tens of cm⁻¹, and can hide a weak instability. A mode can be low because its atoms are heavy, so these shares needn't show which atom is held most loosely.", "A separate calculation of its harmonic spectrum, by frozen waves, found no imaginary mode at its own wavevectors."]}, "run_times": {"this_property": ["Drawing of randomly displaced supercells: 1 s on 4 vCPUs (Intel Xeon).", "r²SCAN+rVV10 single point, 68 runs: from 13 s (18 atoms, 3×3×3 k-mesh) to 2.2 min (30 atoms, 8 k-points) on 16 vCPUs, summing to 51 min.", "r²SCAN+rVV10 single point, 60 runs: from 30 s (18 atoms, 2×2×2 k-mesh) to 55 s (24 atoms, 2×2×2 k-mesh) on 4 vCPUs (AMD EPYC), summing to 41 min.", "r²SCAN DFPT permittivity and Born charges with their ground state (6 atoms, 196 k-points, 1,568-point non-uniform k-mesh for the field's response in a reduced basis): 4.2 min on 16 vCPUs (Intel Xeon).", "phono3py and FourPhonon, phonon Boltzmann transport with three-phonon scattering and randomly sampled four-phonon processes, after a fit of force constants to given forces (6 atoms, 2,025 three-phonon q-points): 3.6 min on 16 vCPUs (AMD EPYC).", "Together these used 19 vCPU-hours."]}}